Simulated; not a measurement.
{"formula": "Sr(BF4)(PF6)", "space_group": "P-62m", "property": "large polarons", "method": {"name": "r²SCAN, by Fröhlich's model and Feynman's solution of it, from the band masses, the Born charges and the vibrations at Γ", "program": "dft", "known_error": "In our tests on six simple semiconductors and halides, the electrons' coupling lay within 20% of the value that follows from measurements in five (listed by Devreese, arXiv:cond-mat/0004497) and was half of it in CuCl (whose measured phonon we took from memory), and holes, edges of d or f bands and compounds of Pb, Bi or Po weren't tested."}, "notes": ["Masses are in electron masses, at the polar phonons' energy from each band edge, and α is the Fröhlich coupling. The model leaves out short-range forces, which can trap a carrier whatever its α.", "The remaining notes are on the crystal's structure and ground state.", "The gap of a halide in r²SCAN is typically 25 to 35% too narrow, by our tests."], "caution": "Some of these results are doubtful; see the notes after them.", "values": {"electron_frohlich_coupling": null, "electron_polaron_binding_meV": null, "electron_polaron_mass_m_e": null, "hole_frohlich_coupling": null, "hole_polaron_binding_meV": null, "hole_polaron_mass_m_e": null, "mean_longitudinal_polar_phonon_meV": null}, "structure": {"cell": {"a": 10.005, "c": 5.909}, "sites": [["Sr", "1a", 0, 0, 0], ["Sr", "2d", "1/3", "2/3", 0.5], ["B", "3g", 0.2485, 0, 0.5], ["P", "3f", 0.5589, 0, 0], ["F", "3f", 0.4006, 0, 0], ["F", "3f", 0.7199, 0, 0], ["F", "6i", 0.1685, 0, 0.3064], ["F", "6k", 0.1312, 0.3955, 0.5], ["F", "12l", 0.1329, 0.6268, 0.1942]], "relaxed_in": "r²SCAN", "starting_structure": "a guess, made by putting other elements into another crystal's structure, and relaxing or resizing it with learned potentials"}, "ground_state": {"method": "r²SCAN", "program": "dft", "energy_above_hull_meV_per_atom": 0, "magnetic_order": "none"}, "notes_on_the_results": {"notes": ["A vibration at Γ is imaginary, at 39i cm⁻¹, so the crystal would distort. That vibration's kinetic energy is 99% F.", "ε∞ is 1.87. What follows is for the undistorted crystal, and leaves out any vibration that stays imaginary with the long wave's own field. By the others, 1/ε∞ − 1/ε₀, as a mean over directions, is 0.334. The longitudinal polar modes that screen most lie between 12 and 139 meV. One mean stands for them only roughly. Of all this, only ε∞ counts as a value.", "Electrons, at Γ: the conductivity mass is 0.64, and α uses ⟨√m⟩² = 0.64. Summed over the polar modes, α is 5.28, and with a mean phonon of 43 meV the length √(ħ/2mω) is 11.8 Å. The polaron is bound by 245 meV, and its mass is 2.9. None of these numbers for the electrons counts as a value, since the crystal would distort.", "Holes, at Γ: the conductivity mass is 8.4, and α uses ⟨√m⟩² = 7.4, over 2 bands. Summed over the polar modes, α is 17.93, and with a mean phonon of 43 meV the length √(ħ/2mω) is 3.5 Å. The polaron is bound by 1580 meV, and its mass is 23000. With the band's anisotropy, the coupling is taken to add to the polaron's mass as α = 19.88 would in a round band. The bands' mixing, which is left out, would make the polaron heavier. By direction and band, the masses run from about 3.3 to 19 or more, so one mass stands for them only roughly. The polaron's binding and mass are unsure, since so strongly coupled a carrier may well trap itself and hop, which a large polaron's model doesn't describe. None of these numbers for the holes counts as a value, since the crystal would distort, and since in r²SCAN another valley at H, or a flat stretch of the band, lies within 0.05 eV of their edge, and the model leaves that out."]}, "run_times": {"this_property": ["r²SCAN DFPT Γ-point phonons, permittivity and Born charges with their ground state (39 atoms, 36 k-points, further k-points of its own for the field's response): 2.2 min on 16 vCPUs (AMD EPYC).", "r²SCAN single point with band energies, 4 runs (39 atoms, 36 k-points): from 18 s (bands at 18 k-points) to 36 s (bands at 38 k-points) on 16 vCPUs (AMD EPYC), summing to 1.9 min.", "Together these used 66 vCPU-minutes."]}}